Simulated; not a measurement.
{"formula": "KYCu2P2", "space_group": "P-3m1", "property": "orbital make-up of the electronic states", "method": {"name": "r²SCAN, with Löwdin's projections of the states", "program": "our DFT code", "known_error": "In our tests on 61 crystals, our DFT code and VASP agreed within 0.05 eV on a centre and 1 point on a share nine times in ten, but another choice of orbitals often changes a share by 10 to 60% of itself, and typically moves a centre by 0.1 eV, or by 0.3 for an early metal's d and 0.7 for a metal's p."}, "notes": ["Our DFT code projects the states on free atoms' orbitals, made orthogonal by Löwdin's method, and our own script averages over energy, so counts and shares are approximate.", "A shell's centre is the mean energy of the middle 80% of its filled states, over all its element's atoms, and its marks are the means around their 10% and 90% points. Its count includes its share of the bonds, so a formally empty shell has one too.", "Energies are from the Fermi level, and states are counted down to −12 eV, or −17 for K 3p, Y 4d and P 3p. A shell may have gaps between its marks, so its centre is a mean and needn't be a level. Weight in a distant band can pull a mark far out, and the centre too.", "Densities of states are of both spins, and are converged to about 5%, except beside narrow peaks and in dips. Those at the Fermi level are averaged over about 0.1 eV, so beside a steep edge they take in its tail.", "The empty d shell of K isn't projected on, though those of Ca, Sr and Ba are. So the other atoms' figures take in part of that weight, and can read up to about a fifth higher than they would beside one of those three.", "The rest of the states lies in shells that aren't named, such as most elements' outer s, or in no orbital, as between the atoms. Most metals' empty p shells aren't projected on, so their neighbours' counts and shares take in part of that weight.", "The d shell of Y is wide enough to take in part of the neighbours' states, so its weight in the filled states and at the Fermi level can be too high."], "values": {"filled_shells": {"K 3p": {"electrons_per_atom": 6.0, "centre_eV": -15.2, "lower_mark_eV": -15.4, "upper_mark_eV": -15.1}, "Y 4d": {"electrons_per_atom": 2.1, "centre_eV": null, "lower_mark_eV": null, "upper_mark_eV": -1.2}, "Cu 3d": {"electrons_per_atom": 9.7, "centre_eV": -3.55, "lower_mark_eV": -4.6, "upper_mark_eV": -2.2}, "P 3p": {"electrons_per_atom": 4.3, "centre_eV": -3.43, "lower_mark_eV": -5.6, "upper_mark_eV": -1.4}}, "states_at_the_fermi_level_per_eV_per_atom": 0.17, "mean_states_per_eV_per_atom_in_ranges_from_the_fermi_level": {"−1.5 to 0 eV": 0.21, "−0.3 to 0 eV": 0.077, "0 to 0.3 eV": 0.22, "0 to 1.5 eV": 0.23}, "shares_at_the_fermi_level_percent": {"Y 4d": 46, "P 3p": 24, "Cu 3d": 10, "the rest": 20}, "states_at_the_fermi_level_per_eV_per_atom_of_its_element": {"Y 4d": 0.47, "Cu 3d": 0.051, "P 3p": 0.12}}, "structure": {"cell": {"a": 3.998, "c": 8.698}, "sites": [["K", "1a", 0, 0, 0], ["Y", "1b", 0, 0, 0.5], ["Cu", "2d", "1/3", "2/3", 0.2835], ["P", "2d", "1/3", "2/3", 0.7073]], "relaxed_in": "r²SCAN", "starting_structure": "a calculated one from the Alexandria database"}, "ground_state": {"method": "r²SCAN", "program": "our DFT code", "energy_above_hull_meV_per_atom": 0, "magnetic_order": "none"}, "repeats": [{"of": "the analysis of the shells", "report": ["Where the record gives no value, any figure that this repeat has for it isn't a value either.", "Our own script projected VASP's r²SCAN states of our DFT code's structure on free atoms' orbitals, made orthogonal by Löwdin's method, so counts and shares are approximate.", "Filled states per atom, of the shells that this analysis covers, with their centre, and in brackets their mean energies around the 10% and the 90% mark: K 3p, 6.0 electrons at −15.23 eV (−15.39 to −15.14); Y 4d, 2.1 electrons at −3.77 eV (−9.62 to −1.24); Cu 3d, 9.7 electrons at −3.56 eV (−4.65 to −2.22); P 3p, 4.3 electrons at −3.43 eV (−5.61 to −1.40).", "Energies are from the Fermi level, and states are counted down to −12 eV, or −17 for K 3p, Y 4d and P 3p. A shell may have gaps between its marks, and a little weight in a distant band can pull either one far out. The d shell of Y is wide enough to take in part of its neighbours' states, so its count can be too high."]}, {"of": "the analysis of the Fermi level", "report": ["Where the record gives no value, any figure that this repeat has for it isn't a value either.", "Our own script projected VASP's r²SCAN states of our DFT code's structure on free atoms' orbitals, made orthogonal by Löwdin's method, so counts and shares are approximate.", "States at the Fermi level, per eV and per atom of each element: Y 4d 0.465, Cu 3d 0.051 and P 3p 0.121. So the states there are 46% Y 4d, 10% Cu 3d, 24% P 3p and 19% in other orbitals. The d shell of Y is wide enough to take in part of its neighbours' states, so its share can be too high.", "All the states, of both spins, per eV and atom: 0.167 at the Fermi level. Below it they average 0.076 over 0.3 eV and 0.203 over 1.5 eV, and above it 0.217 and 0.233.", "Within 1.5 eV of the Fermi level, and averaged over about 0.1 eV, that density is highest (1.15) at the lower end of that range. It is lowest (0.050) at −0.25 eV.", "The empty d shell of K isn't projected on, though those of Ca, Sr and Ba are. So the other atoms' figures take in part of that weight, and can read up to about a fifth higher than they would beside one of those three."]}], "notes_on_the_results": {"notes": ["Part of Y 4d lies far down, among the s bands, which pull its lower mark down to −9.5 eV, and can pull its centre too, which comes out at −3.74 eV, so neither is given as a value.", "Within 1.5 eV of the Fermi level the density of states, per eV and atom and averaged over about 0.1 eV, is highest (1.19) at the lower end of that range. Within 1.5 eV of the Fermi level it is lowest (0.051) at −0.25 eV."]}, "run_times": {"this_property": ["Our DFT code, r²SCAN single point with density of states (6 atoms, 400 k-points, 2,888-point k-mesh for the density of states): 12 s on 16 vCPUs (Intel Xeon)."]}}